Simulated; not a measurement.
{"title": "Cl* → Cl(g), at a surface Ga atom on GaP(110)", "sort": "desorption of a radical", "process": "epitaxy on GaP from the vapour, or its doping, pretreatment or contamination", "equation": "Cl* → Cl(g)", "surface": "GaP(110): unreconstructed, and the face of cleavage rather than the usual one of growth. It is clean but for the reacting site. The site is two bonded surface atoms (Ga and P), of which the first bears Cl and the second nothing. The step takes place at the first of those two atoms. In the equation, * marks a group on the surface.", "series": [{"series": "desorption of a radical, as the reaction changes (crystal: GaP; face: (110); cover of the other sites: none; other atom's group: nothing; at a surface Ga atom)", "what_changes": "the reaction", "here": "Cl* → Cl(g)"}, {"series": "desorption of a radical, as the crystal changes (reaction: Cl* → Cl(g); face: (110); cover of the other sites: none; other atom's group: nothing)", "what_changes": "the crystal", "here": "GaP, at a surface Ga atom"}, {"series": "desorption of a radical, as the face changes (reaction: Cl* → Cl(g); crystal: GaP; cover of the other sites: none; other atom's group: nothing; at a surface Ga atom)", "what_changes": "the face", "here": "(110)"}], "method": {"slab": "The slab has 5 atomic layers, and was built at the bulk's r²SCAN+rVV10 lattice constants. Its lowest layer is held, as is the underside's ending of H. The top's reconstruction and cover were chosen, and weren't tested against others. For this record DFT relaxed all but the 24 held atoms of the slab's 73 (Ga₃₀P₃₀H₁₂Cl), in a periodic cell of 11.53 by 10.87 Å at 90° (1.25 nm²) that is 22.5 Å high.", "dft": "Plane-wave PAW DFT in our DFT code, with a cutoff of 510 eV (around which the plane waves fade out), a 2×2 mesh of k-points shifted from Γ by 0.5 and 0.5 of a step, Gaussian smearing of 0.02 eV and a dipole correction. Each gas is one molecule in a box, at the same cutoff. Structures were converged on r²SCAN+rVV10's own forces, to 0.03 eV/Å unless a doubt says otherwise, by our optimiser, in which a learned potential only chooses the next point. Each energy is then a single point with a search for lower electronic states, magnetic ones included. The values in HSE06-D3(BJ), rev-vdW-DF2, RPBE and ωB97M-V are such single points on r²SCAN+rVV10's structures, and not those methods' own minima or saddles. RPBE has no dispersion term, so can put a state that dispersion binds, as it does a large adsorbed molecule, far too high.", "search": "Where a state's sites or forms were searched, that was done with the potential PET-MAD (PET-MAD-S 1.6, learned from r²SCAN without spin), with D3(BJ) added. DFT relaxed the lowest few, and its lowest is given, passing over any that were seen to have split or swapped atoms. A lower form may exist.", "warnings": "The optimiser's points go through the program's interface for dynamics, which can warn of a trajectory's energy whenever the search jumps to an unrelated structure. A real change of electronic state at a given structure shows against its single point, and is then listed as a doubt."}, "known_errors": ["Too few measurements were found to check this sort of step. Against the measured barrier to methyl's desorption from GaAs(001), whose face and coverage needn't be ours, r²SCAN+rVV10 was 0.37 eV too low (19% of its size). On the same structures the error was 0.26 eV (13%) in HSE06-D3(BJ), 0.36 eV (18%) in rev-vdW-DF2, 0.74 eV (38%) in RPBE.", "On our structures, mostly of non-metals, VASP's single points repeated 133 of r²SCAN+rVV10's barriers to 0.008 eV on average (1% of their mean size), and 159 reaction energies to 0.012 eV (1%). A finer k-mesh moved such values by under 0.01 eV on average (under 1%), and by 0.17 eV at most.", "Energies are electronic ones, extrapolated to no smearing, with no zero-point, thermal or entropy terms and no spin–orbit coupling. They hold for this slab and coverage, and the slab's size wasn't varied for this case."], "values": [{"quantity": "desorption energy", "definition": "The energy that it takes to break the Ga–Cl bond and carry the radical to the gas, with the surface relaxed before and after. No path between the two was calculated.", "eV": {"r²SCAN+rVV10": 2.59, "HSE06-D3(BJ)": 2.51, "rev-vdW-DF2": 2.5, "RPBE": 2.07}, "agreement": "The slab's 3 methods with dispersion agree on the sign, and span 0.09 eV, or 3% of r²SCAN+rVV10's value. RPBE, without dispersion, has the same sign as r²SCAN+rVV10."}], "states": {"about": "All of these are r²SCAN+rVV10's, unless a key names another method. An atom's number is its place in the cell, and a bonded neighbour is any atom within about 1.3 times the sum of the covalent radii, which at a saddle can be a mere contact. Atoms' moments are Hirshfeld's. A slab's gap and edges are those of the whole thin slab at its k-points, surface states and underside included, so they aren't the material's own. Those points omit Γ, so they can overstate even the slab's gap, and serve only to compare states. The dipole is the whole cell's, and is positive where its positive end is on top.", "each": [{"state": "the surface before", "formula": "Ga₃₀P₃₀H₁₂Cl", "forms_relaxed_by_dft": 2, "bonded_neighbours_Å": {"Ga5": "Cl73 2.17, P2 2.32, P17 2.38, P3 2.42", "Cl73": "Ga5 2.17"}, "bader_charges_e": {"Ga5": 1.1, "Cl73": -0.62}, "moments_muB": {"cell": 1.0, "P3": 0.63}, "gap_eV": {"r²SCAN+rVV10": 0.59, "HSE06-D3(BJ)": 1.05}, "band_edges_from_the_vacuum_eV": {"r²SCAN+rVV10": {"highest_filled": -6.07, "lowest_empty": -5.48}, "HSE06-D3(BJ)": {"highest_filled": -6.31, "lowest_empty": -5.27}}, "dipole_e_Å": -0.48, "positions_Å": "P2 3.81 1.09 15.19; P3 7.65 1.40 14.82; Ga5 5.56 2.60 15.01; P17 5.77 3.98 13.07; Cl73 5.73 3.82 16.80"}, {"state": "the surface after", "formula": "Ga₃₀P₃₀H₁₂", "forms_relaxed_by_dft": 2, "bonded_neighbours_Å": {"Ga5": "P2 2.31, P3 2.31, P17 2.32"}, "bader_charges_e": {"Ga5": 0.84}, "gap_eV": {"r²SCAN+rVV10": 1.87, "HSE06-D3(BJ)": 2.34}, "band_edges_from_the_vacuum_eV": {"r²SCAN+rVV10": {"highest_filled": -5.8, "lowest_empty": -3.92}, "HSE06-D3(BJ)": {"highest_filled": -6.03, "lowest_empty": -3.69}}, "dipole_e_Å": -0.25, "positions_Å": "P2 3.84 1.14 15.16; P3 7.69 1.14 15.16; Ga5 5.76 2.27 14.56; P17 5.77 4.02 13.04"}, {"state": "Cl in the gas", "formula": "Cl", "bonded_neighbours_Å": {"Cl1": "none"}, "bader_charges_e": {"Cl1": 0.0}, "moments_muB": {"molecule": 1.0, "Cl1": 1.0}}]}, "run_times": ["relaxations with the learned potential PET-MAD and D3(BJ), 2 runs (72 to 73 atoms): 25 to 49 s each on 8 vCPUs (AMD EPYC, Intel Xeon).", "r²SCAN+rVV10 relaxation in our DFT code, with the learned potential PET-MAD choosing the steps, 4 runs (72 to 73 atoms): 36 to 618 s each on 16 vCPUs (AMD EPYC).", "r²SCAN+rVV10 single point in our DFT code, with a search for lower electronic states, 4 runs (72 to 73 atoms): 75 to 226 s each on 16 vCPUs (AMD EPYC, Intel Xeon, Intel Xeon 6975P-C, Intel Xeon Platinum 8488C).", "rev-vdW-DF2 single point in our DFT code, with a search for lower electronic states, 2 runs (72 to 73 atoms): 135 to 187 s each on 16 vCPUs (Intel Xeon).", "RPBE single point in our DFT code, with a search for lower electronic states, 2 runs (72 to 73 atoms): 66 to 76 s each on 16 vCPUs (AMD EPYC, AMD EPYC 9755).", "HSE06-D3(BJ) single point in our DFT code, with a search for lower electronic states (73 atoms): 22 s on one H100.", "HSE06-D3(BJ) single point in our DFT code, with a search for lower electronic states (72 atoms): 863 s on 16 vCPUs (Intel Xeon).", "ωB97M-V single point in our DFT code, with a search for lower electronic states (72 atoms): 2,772 s on 16 vCPUs (Intel Xeon).", "r²SCAN+rVV10 relaxation of a molecule in our DFT code, with the learned potential PET-MAD choosing the steps (1 atoms): 79 s on 8 vCPUs (AMD EPYC).", "r²SCAN+rVV10 single point of a molecule in our DFT code, with a search for lower electronic states (1 atoms): 112 s on 8 vCPUs (AMD EPYC).", "rev-vdW-DF2 single point of a molecule in our DFT code, with a search for lower electronic states (1 atoms): 89 s on 8 vCPUs (AMD EPYC).", "RPBE single point of a molecule in our DFT code, with a search for lower electronic states (1 atoms): 29 s on 8 vCPUs (AMD EPYC).", "HSE06-D3(BJ) single point of a molecule in our DFT code, with a search for lower electronic states (1 atoms): 28 s on 8 vCPUs (AMD EPYC).", "ωB97M-V single point of a molecule in our DFT code, with a search for lower electronic states (1 atoms): 81 s on 8 vCPUs (AMD EPYC)."]}